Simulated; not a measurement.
{"formula": "Sr5Ga2As", "space_group": "I4/mcm", "property": "relaxed structure and formation energy", "method": {"name": "r²SCAN", "program": "dft", "known_error": "On alloys and other crystals with few anions or none in our tests, it missed measured formation enthalpies by 0.05 eV per atom and volumes by 1.5% on average. Its competing phases and elements may have used any of our builds. Put on one zero, their energies agreed within 0.13 meV per atom in nine of ten, but about one magnetic run in fifty ended in another state."}, "notes": ["A learned potential took the relaxation's first steps, and DFT finished it. No distortion of lower symmetry was looked for, except any that an order of spins or orbitals brings, so the crystal may be unstable against one.", "The hull is built from a list of measured and predicted phases of these elements, in the same method. Most of those were relaxed by a learned potential and then loosely by DFT, which in a few left the potential's cell as it was.", "The states at the Fermi level are averaged over about 0.1 eV.", "A label such as Sr1 counts that element's sites, in the structure's order.", "Our list of phases has no other structure of this formula, so none was compared."], "caution": "Some of these results are doubtful; see the notes after them.", "structure": {"cell": {"a": 8.319, "c": 15.328}, "sites": [["Sr", "4c", 0, 0, 0], ["Sr", "16l", 0.1763, 0.6763, 0.1449], ["Ga", "8h", 0.3925, 0.8925, 0], ["As", "4a", 0, 0, 0.25]], "relaxed_in": "r²SCAN", "before_relaxation": {"source": "a guess, made by putting other elements into a known structure and scaling its cell", "space_group": "I4/mcm", "cell": {"a": 8.319, "c": 15.468}, "sites": [["Sr", "4c", 0, 0, 0], ["Sr", "16l", 0.1729, 0.6729, 0.1395], ["Ga", "8h", 0.3902, 0.8902, 0], ["As", "4a", 0, 0, 0.25]]}}, "values": {"formation_energy_eV_per_atom": -0.63, "energy_above_hull_meV_per_atom": 53, "cohesive_energy_eV_per_atom": 2.82, "band_gap_eV": 0.0, "states_at_fermi_level_per_eV_per_atom": 0.42, "unenhanced_sommerfeld_coefficient_mJ_per_K2_per_mol_of_atoms": 0.98, "density_g_per_cm3": 4.09, "volume_Å3_per_atom": 33.15, "magnetic_order": "ferromagnetic", "kind_of_order_is_decided_in_this_method": false, "net_moment_μB_per_formula_unit": 2.29, "dimensions_of_bonding": 3, "is_polar": false, "nearest_neighbours_Å": {"Ga–Ga": 2.53, "Sr–Ga": 3.29, "Sr–As": 3.46}, "neighbours": {"Sr1": "4 Ga at 3.39 Å, 8 Sr at 3.79 Å and 2 As at 3.83 Å", "Sr2": "3 Ga (2 at 3.29 and 1 at 3.38 Å), 2 As at 3.46 Å and 4 Sr (1 at 3.66, 2 at 3.79 and 1 at 4.15 Å)", "Ga": "1 Ga at 2.53 Å and 8 Sr (4 at 3.29, 2 at 3.38 and 2 at 3.39 Å)", "As": "10 Sr (8 at 3.46 and 2 at 3.83 Å)"}, "lowest_mixture_of_other_formulas": [{"formula": "Sr8Ga7", "space_group": "P2_13", "share_of_atoms": 0.536, "formation_energy_eV_per_atom": -0.481, "structure_is_from": "the Materials Project"}, {"formula": "Sr5As3", "space_group": "P6_3/mcm", "share_of_atoms": 0.333, "formation_energy_eV_per_atom": -1.277, "structure_is_from": "the Materials Project"}, {"formula": "Sr", "share_of_atoms": 0.131}], "energy_above_that_mixture_meV_per_atom": 53}, "notes_on_the_results": {"notes": ["The formation energy is relative to fcc Sr (ferromagnetic in r²SCAN, unlike the real metal; the moments lower that metal by about 8 meV per Sr atom), α-Ga and black As (not its usual form).", "The magnetic order is undecided, since the lowest states are too close to rank with confidence. DFT often gives a metal weak moments that the real one lacks, so this one's may not be real."]}, "run_times": {"relaxation_and_ground_state": ["The learned potential PET-MAD, first guess at the structure, which DFT may not use (16 atoms): 14 s on 4 vCPUs (AMD EPYC).", "r²SCAN single point, 6 runs (16 atoms): from 15 s (75 k-points, light settings) to 1.9 min (75 k-points, spin-polarised, light settings) on 4 vCPUs (Intel Xeon), summing to 5.8 min.", "r²SCAN single point, 5 runs (16 atoms): from 8 s (200 k-points) to 72 s (75 k-points, spin-polarised, light settings) on 16 vCPUs, summing to 3.0 min.", "r²SCAN relaxation, 2 runs (16 atoms, 75 k-points): 14 s (spin-polarised, 5 steps) and 16 s (6 steps) on 16 vCPUs.", "r²SCAN single point with band energies (16 atoms, 200 k-points, bands at 61 k-points, spin-polarised): 40 s on 16 vCPUs (Intel Xeon).", "Together these used 90 vCPU-minutes."]}}